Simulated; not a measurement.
{"formula": "Ba2Zr7O16", "space_group": "R-3", "property": "point defect", "of": {"defect": "Cl on O's site", "site": ["O", "18f", 0.0054, 0.2693, 0.9551]}, "method": {"name": "r²SCAN supercell at one k-point, searched from several starting structures in PBEsol, relaxed in VASP, given its energies by single points in our DFT code, corrected for its size, and set against HSE06's band edges", "program": "VASP 6.6.1 for the supercells' structures, with our DFT code for their energies, our DFT code for the band edges and the permittivity, and pydefect 0.10.1 for the correction", "known_error": "Twenty donors' levels were 0.15 eV from measured ones on average, but the seven deeper than 0.1 eV were 0.4 off and the worst 1.4; formation energies were 0.5 eV off for Schottky and Frenkel pairs, nearly all in halides, and a like calculation of neutral oxygen vacancies was 0.8 eV off. All those tests but the oxygen vacancies' had VASP's energies for the supercells, and not our DFT code's. The cells weren't relaxed again in our DFT code, which would usually change the energies only slightly. A capture's relaxation and emission peak are more sensitive to that."}, "notes": ["The remaining notes are on the crystal's structure and ground state.", "The gap in r²SCAN is typically 20 to 30% too narrow, by our tests."], "caution": "Some of these results are doubtful; see the notes after them.", "structure": {"cell": {"a": 6.479, "c": 27.197}, "sites": [["Ba", "6c", 0, 0, 0.3337], ["Zr", "3a", 0, 0, 0], ["Zr", "18f", 0.0021, 0.3689, 0.8837], ["O", "6c", 0, 0, 0.2342], ["O", "6c", 0, 0, 0.4315], ["O", "18f", 0.0054, 0.2693, 0.9551], ["O", "18f", 0.0132, 0.2889, 0.1374]], "relaxed_in": "r²SCAN", "starting_structure": "a calculated one from the Materials Project"}, "values": {"host_band_gap_eV": 5.42, "stable_charges": [1, 0], "further_charges_may_be_stable": true, "transition_levels": [{"charges": "+1/0", "above_valence_band_eV": 4.63, "below_conduction_band_eV": 0.8, "kind": "electron localised at the defect"}], "formation_energy_with_fermi_level_at_valence_band_top_eV": {"+1": -1.7, "0": 2.93}, "formation_energy_with_fermi_level_in_mid_gap_eV": 1.01, "growth_for_these_energies": {"favours_the_defect": "most", "chemical_potentials_from_elements_at_0_K_eV": {"Cl": -3.76, "O": -5.42}, "in_equilibrium_with": ["the phases into which the crystal would decompose, in its place", "solid BaZrO₃ from the Materials Project", "solid BaCl₂ from the Materials Project", "solid ZrO (structure by analogy)"]}, "unpaired_electrons": {"+1": 0, "0": 1}, "capture_of_a_carrier": {"charge_before": 0, "captures": "hole", "zero_phonon_line_eV": 4.63, "relaxation_energy_eV": 0.96, "mean_phonon_energy_meV": 62, "huang_rhys_factor": 15.4, "classical_barrier_to_nonradiative_capture_eV": 3.51, "emission_peak_if_radiative_eV": 3.67, "emission_width_at_300_K_eV": 0.63}}, "ground_state": {"method": "r²SCAN", "program": "our DFT code", "energy_above_hull_meV_per_atom": 34, "magnetic_order": "none"}, "notes_on_the_results": {"notes": ["Charges from +1 to −1 were calculated, in a supercell of 75 atoms whose images lie 9.8 Å apart. There, at one mean-value k-point, away from Γ, VASP relaxed twelve defect structures with PBEsol, and then, with r²SCAN, the best at each charge that the defect held. A relaxation stops, often at its first step in the second functional, once it is predicted to gain under 4 meV more in the first or 8 meV in the second, and that gain is counted. One that runs out of steps may have up to 50 meV left. The size correction (after Kumagai and Oba) uses a static permittivity of 21 to 24 by axis. Of three sites it is on the one that is lowest at a charge of +1, by 0.56 and 1.88 eV in PBEsol. Its other charges were started only there, and on another site its levels may differ. Of the four sites that O has, only three were calculated.", "Aligned by the mean electrostatic potential, HSE06's valence-band top lies 0.71 eV below r²SCAN's, and its conduction-band bottom 0.41 eV above r²SCAN's, whose gap is 4.30 eV with the supercell's settings. Unless it is said below, a deep level stays put while those edges move, so its depth changes by that edge's shift.", "The formation energies and levels are from single points in our DFT code with r²SCAN, at the same k-point, on the structures that VASP relaxed: the perfect cell's and the defect's at a charge of +1, and also as the trapped electron distorts it. The elements' energies are our DFT code's too, as the chemical potentials are. The structures, the spins, the orbitals that decide which states count and the relaxation that follows a capture are VASP's. So are r²SCAN's own gap and band edges above, and the energy by which the perfect crystal traps a carrier, which therefore compares only roughly with the energies here.", "At the level (+1/0) the electron is localised on a pair of Zr that were 3.18 Å apart. Its energy is taken from the orbital that it fills, in the distorted cell with that orbital empty, since r²SCAN would spread it out, and moves with the conduction-band bottom from r²SCAN to HSE06. It isn't known whether the defect can turn negative, since no starting structure put a second electron into the first one's distortion.", "At a charge of +1, it has 2 Zr at 2.41 to 2.44 Å, 3 O at 2.85 to 2.94 Å and 2 Ba at 2.89 Å, where O had 2 Zr at 2.05 to 2.12 Å, 2 Ba at 2.68 to 2.71 Å and 3 O at 2.80 to 2.99 Å. At a charge of 0 the defect has the localised electron. It is shared by two Zr, which close from 3.18 to 3.03 Å and hold 43% and 22% of its orbital.", "These energies put the crystal 34 meV per atom above its competing phases of other formulas, so it is taken as level with them, which narrows the chemical potentials' range or fixes them.", "At a charge of 0 the defect can capture a hole from the valence-band top, which frees 4.63 eV. The atoms then move, by 1.8 amu^½ Å in mass-weighted distance, and give 0.96 eV to phonons, so the emission peaks at 3.67 eV. Of that relaxation, 0.30 eV is the correction for the cell's size, mostly for the ions' polarisation beyond it. The motion and its forces are only those within the cell. By the forces that set off that motion, the phonons' mean energy is 62 meV, and so the Huang–Rhys factor is 15. That makes the band 0.58 eV wide at half its height in the cold, and 0.63 eV at 300 K. The two states' parabolas cross 3.5 eV up, which is the classical barrier to capture without light. Any error in HSE06's gap passes into these energies. Stiff modes rule the phonons' mean energy, so the Huang–Rhys factor is a lower bound. The hole is taken from its band's edge, though by this method it first traps itself in this crystal, by 0.58 eV, which would lower the zero-phonon line by as much. In our tests in GaN, this method's emission peaks were 0.15 to 0.9 eV too low.", "At a charge of −1 the extra electrons spread widely from each of the search's usual starting structures that settled in PBEsol, whose conduction band lies too low. So four distorted starting structures were relaxed again at a k-point where that band lies 0.10 eV higher. None gave a settled structure with those electrons localised in the gap. A DX centre isn't ruled out.", "By this method an electron also traps itself in the perfect crystal, by perhaps 0.23 eV, so no more than the rest of its depth binds it to the defect.", "Cl₂ and O₂ are taken as no richer than at 1000 K and 1 bar, and all else is at 0 K. With the Fermi level less than 1.70 eV above the valence-band top its energy is below zero, so it would form until it had pushed the Fermi level back. The supercell's shape and volume were held, and the strain around this Cl reaches its images, so the formation energies may be too high or too low.", "Only the nearest neighbours are listed, so longer bonds may be left out. HSE06 often makes so wide a gap too narrow, by a few tenths of an eV or, in the widest, by over 2 eV, so levels may lie further from one edge or both than is given, and one just inside the true gap may be missed. The edges' error also passes into the formation energies of charged states, and of those with a shallow or localised carrier."]}, "run_times": {"this_property": ["Our DFT code, r²SCAN single point (25 atoms, 32 k-points): 13 s on 4 vCPUs (Intel Xeon Platinum 8259CL).", "Our DFT code, HSE06 single point with band energies (25 atoms, 25 k-points, bands at 4 k-points): 82 s on 16 vCPUs (AMD EPYC).", "Our DFT code, r²SCAN single point with band energies (25 atoms, 81 k-points, bands at 4 k-points): 16 s on 4 vCPUs (AMD EPYC).", "Our DFT code, r²SCAN DFPT Γ-point phonons, permittivity and Born charges with their ground state (25 atoms, 32 k-points, further k-points of its own for the field's response): 55 s on 16 vCPUs (Intel Xeon).", "pydefect, finite-size charge corrections, 16 runs: 2 to 4 s each on 4 vCPUs (AMD EPYC), summing to 44 s.", "Our DFT code, r²SCAN single point, 3 runs (75 atoms, 1 k-point): from 16 s (charged cell) to 22 s on 4 vCPUs (Intel Xeon), summing to 56 s.", "Our DFT code, r²SCAN single point with band energies (25 atoms, 81 k-points, bands at 13 k-points): 45 s on 4 vCPUs (Intel Xeon).", "Its runs, timed or not, include those on the perfect crystal, and any on an element, but not those behind its hull of competing phases."]}}